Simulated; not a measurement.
{"formula": "Fe3B7O13Cl", "space_group": "R3c", "property": "a calculation that gave no result", "of": {"calculation": "magnetocrystalline anisotropy", "settings": {"functional": "r2SCAN", "self-consistent": false}}, "method": {"name": "magnetocrystalline anisotropy, for the crystal as relaxed in r²SCAN+U (U = 2.5 eV on Fe)", "program": "dft"}, "notes": ["The remaining notes are on the crystal's structure and ground state.", "In our tests on oxides, the gap in r²SCAN with a U missed measured ones by 0.5 eV on average, and was about as often too wide as too narrow.", "r²SCAN+U can choose the wrong magnetic order, or give one to a crystal that really has none."], "structure": {"cell": {"a": 8.639, "c": 21.053}, "sites": [["Fe", "18b", 0.0381, 0.5184, 0], ["B", "6a", 0, 0, 0.1094], ["B", "18b", 0.0051, 0.501, 0.2558], ["B", "18b", 0.0997, 0.2023, 0.4773], ["O", "6a", 0, 0, 0.493], ["O", "18b", 0.0009, 0.1591, 0.612], ["O", "18b", 0.0231, 0.2246, 0.9185], ["O", "18b", 0.0303, 0.4443, 0.6943], ["O", "18b", 0.0752, 0.3786, 0.1354], ["Cl", "6a", 0, 0, 0.2738]], "relaxed_in": "r²SCAN+U (U = 2.5 eV on Fe)", "starting_structure": "a measured one from the Crystallography Open Database"}, "ground_state": {"method": "r²SCAN+U", "program": "dft", "energy_above_hull_meV_per_atom": 0, "magnetic_order": "antiferromagnetic"}, "notes_on_the_results": {"notes": ["The anisotropy is not settled, since the spins' response to spin–orbit coupling comes out unstable. An unstable response may be the method's fault, or the calculated collinear order may be no minimum."]}, "run_times": {"this_calculation": ["r²SCAN single point with force-theorem magnetic anisotropy, stopped by an error, 3 runs (48 atoms, 3×3×3 k-mesh, spin-polarised): 1.8 to 3.0 min each on 16 vCPUs (AMD EPYC), summing to 6.7 min."]}}